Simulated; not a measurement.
{"formula": "LuRh2", "space_group": "Fd-3m", "property": "relaxed structure and ground state", "method": {"name": "r²SCAN+rVV10", "program": "dft", "in_general": "The crystal is relaxed with density functional theory in a plane-wave PAW code, using r²SCAN+rVV10, with spin. That is r²SCAN, a meta-GGA functional, with the nonlocal rVV10 term for dispersion forces. DFT starts from a learned potential's guess (PET-MAD or PET-OMat) where that lies near the starting structure, and from the starting structure too where the guess goes far. A few collinear magnetic orders are tried wherever a moment survives, and the relaxation keeps the starting symmetry unless such an order lowers it. All this is at 0 K, for perfectly ordered crystals, without zero-point energy, spin–orbit coupling or a Hubbard U."}, "structure": {"origin_choice": 2, "cell": {"a": 7.387}, "sites": [["Lu", "8a", 0.125, 0.125, 0.125], ["Rh", "16d", 0.5, 0.5, 0.5]], "relaxed_in": "r²SCAN+rVV10", "starting_structure": "a measured one from the Crystallography Open Database", "before_relaxation": {"space_group": "Fd-3m", "origin_choice": 2, "cell": {"a": 7.416}, "sites": [["Lu", "8a", 0.125, 0.125, 0.125], ["Rh", "16d", 0.5, 0.5, 0.5]]}}, "values": {"volume_Å3_per_atom": 16.79, "density_g_per_cm3": 12.55, "formation_energy_eV_per_atom": -0.786, "cohesive_energy_eV_per_atom": 6.2, "band_gap_eV": 0.0, "magnetic_order": "none"}, "measured": ["Measured at an unlisted temperature: a = 7.416 Å (Transactions of the Metallurgical Society of AIME 236, 1509, 1966; COD 1537888). The relaxed volume is 1.2% smaller."], "notes_on_the_results": {"notes": ["Relaxed LuRh₂: space group Fd-3m, 6 atoms in the primitive cell, 16.79 Å³ per atom, 12.55 g/cm³", "Neighbours: Lu has 12 Rh at 3.06 Å and 4 Lu at 3.20 Å. Rh has 6 Rh at 2.61 Å and 6 Lu at 3.06 Å [icosahedron].", "Formation energy: −0.786 eV per atom, from hcp Lu (space group P6_3/mmc, ferromagnetic in r²SCAN+rVV10, unlike the real metal; the moments lower it by about 25 meV per atom) and fcc Rh (space group Fm-3m).", "Magnetism: no moments. No lower state came from starting with parallel spins.", "Band gap (r²SCAN+rVV10): none, so it is a metal. The density of states at the Fermi level, averaged over about 0.1 eV, is 0.51 per eV per atom."]}, "run_times": {"this_calculation": ["r²SCAN+rVV10 single point, 5 runs (6 atoms): from 4 s (5×5×5 k-mesh, spin-polarised) to 12 s (1,024 k-points) on 4 vCPUs, summing to 28 s.", "r²SCAN+rVV10 relaxation (6 atoms, 7×7×7 k-mesh, 5 steps): 7 s on 4 vCPUs (AMD EPYC).", "r²SCAN+rVV10 single point with band energies (6 atoms, 432 k-points, bands at 96 k-points): 7 s on 4 vCPUs (AMD EPYC).", "Together these used 2.8 vCPU-minutes."]}}